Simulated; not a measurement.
{"material": "amorphous Lu₀.₈Hf₀.₂O₁.₆ on monolayer WS₂", "family": "amorphous insulators on monolayer channels", "design": {"channel": "WS2", "host": "Lu", "guest": "Hf", "share": 0.2, "nitrogen": 0}, "what": "one cell of amorphous Lu₀.₈Hf₀.₂O₁.₆", "formula": "Hf8Lu32O64", "method": "Quenched from the melt with the learned potential PET-MAD, which also gave the vibrations, and relaxed with its cell in r²SCAN (our DFT code). The gap with vibrations is from one snapshot, so its difference from the gap at rest is noisy. A gap is at Γ. It passes over one filled level for every 20 anions, and up to as many empty ones that are spread over fewer than ten atoms. The optical permittivity is from r²SCAN in VASP.", "check_against_measurements": {"summary": "This method failed its check, against 20 barriers for holes by photoemission on MoS₂ and WS₂ of one or more layers. A change of insulator was 1.31 eV off (root mean square), where 0.5 was allowed and predicting no change gives 1.28. The values were 1.0 eV off, and the worst, one each of TiO₂ and ZnO, 2.5 eV. Three changes of channel on silica were 0.95 eV off, against 0.57. Six conduction edges by internal photoemission were from 0.4 eV too low to 1.4 eV too high. These figures are from before hydrogen was tethered to the anions in the melt. The channel's gap, which the barrier for electrons subtracts, is unchecked, as are the density, the permittivity and the bonds.", "properties": {}}, "caveats": ["By our own rule, a cell is partly crystallised if its cations' strongest Bragg peak is over half a perfect crystal's. Glassy ones have 0.15 to 0.4 of it, and some lie between.", "The hybrid's gaps of these glasses can miss those of real films by about 2 eV either way. Silica's is 9.9 eV against a measured 8.9 (Afanas'ev and Stesmans, 2000)."], "quench_ps": 13.8, "partly_crystallised": true, "density_g_cm3": 9.235, "optical_permittivity_zz": 3.767, "gap_ev": {"r2scan": 3.855, "hse06": 4.987, "dielectric_dependent_pbe0": 5.867, "dielectric_dependent_pbe0_with_vibrations": 5.616}, "cations": {"Hf": {"anions_around": 6.0, "median_bond_angstrom": 2.085}, "Lu": {"anions_around": 6.125, "median_bond_angstrom": 2.226}}, "largest_force_left_ev_angstrom": 0.061, "structure_from_learned_potential": {"lattice_angstrom": [[11.316, 0.0, 0.0], [0.0, 11.316, 0.0], [0.0, 0.0, 11.316]], "sites_fractional": [["O", 0.2043, 0.8257, 0.8591], ["O", 0.703, 0.8465, 0.2184], ["O", 0.7815, 0.1109, 0.2024], ["O", 0.8301, 0.7818, 0.6411], ["O", 0.4237, 0.8365, 0.1688], ["O", 0.426, 0.4414, 0.4806], ["Lu", 0.5002, 0.6545, 0.7628], ["Lu", 0.2139, 0.6376, 0.8173], ["Lu", 0.2438, 0.7513, 0.2848], ["O", 0.0838, 0.4134, 0.1222], ["Lu", 0.3668, 0.1511, 0.6448], ["O", 0.1921, 0.9337, 0.3039], ["O", 0.8177, 0.5376, 0.8282], ["Lu", 0.9112, 0.3813, 0.5702], ["Lu", 0.0666, 0.4361, 0.3061], ["O", 0.3978, 0.7005, 0.9213], ["Lu", 0.5225, 0.9165, 0.5301], ["Lu", 0.063, 0.5981, 0.0697], ["O", 0.5771, 0.627, 0.105], ["O", 0.9122, 0.9852, 0.3525], ["Hf", 0.7187, 0.9942, 0.3227], ["Lu", 0.8872, 0.1959, 0.3398], ["Lu", 0.2776, 0.3079, 0.1568], ["O", 0.038, 0.6161, 0.8878], ["O", 0.895, 0.8068, 0.8553], ["O", 0.0804, 0.9676, 0.5612], ["Lu", 0.3875, 0.5812, 0.0739], ["O", 0.2414, 0.3842, 0.3226], ["O", 0.0597, 0.1827, 0.2395], ["O", 0.0856, 0.0574, 0.8214], ["Hf", 0.5566, 0.729, 0.2486], ["O", 0.539, 0.2056, 0.5804], ["O", 0.251, 0.5095, 0.9469], ["O", 0.8842, 0.3877, 0.3459], ["Lu", 0.0359, 0.2382, 0.0489], ["O", 0.5899, 0.5874, 0.5977], ["Hf", 0.3145, 0.8357, 0.0052], ["O", 0.0871, 0.7083, 0.6734], ["O", 0.4182, 0.1961, 0.2065], ["Hf", 0.9262, 0.6585, 0.7533], ["O", 0.7096, 0.9624, 0.9223], ["O", 0.3415, 0.3411, 0.6719], ["O", 0.9505, 0.2861, 0.7347], ["Lu", 0.2535, 0.8604, 0.6457], ["Lu", 0.049, 0.9844, 0.1953], ["Lu", 0.7226, 0.6061, 0.9767], ["Hf", 0.0224, 0.1328, 0.6738], ["O", 0.7158, 0.1485, 0.4275], ["O", 0.2404, 0.7222, 0.4728], ["O", 0.727, 0.9019, 0.4786], ["Lu", 0.0344, 0.9042, 0.9344], ["O", 0.8651, 0.0179, 0.671], ["Lu", 0.7838, 0.1062, 0.0142], ["Lu", 0.7919, 0.349, 0.84], ["O", 0.5906, 0.1262, 0.0473], ["O", 0.3385, 0.2063, 0.4461], ["O", 0.0785, 0.6222, 0.2891], ["O", 0.9263, 0.7552, 0.4292], ["O", 0.6916, 0.1889, 0.8233], ["O", 0.6581, 0.7331, 0.8326], ["O", 0.4344, 0.7897, 0.6355], ["O", 0.6144, 0.9818, 0.6916], ["Lu", 0.5677, 0.3043, 0.0972], ["Hf", 0.744, 0.8768, 0.7777], ["O", 0.1898, 0.9646, 0.0494], ["O", 0.5479, 0.7578, 0.427], ["O", 0.4113, 0.1938, 0.8409], ["Lu", 0.8729, 0.7418, 0.2421], ["O", 0.2306, 0.6993, 0.0986], ["Hf", 0.9096, 0.9093, 0.5228], ["Lu", 0.5425, 0.4021, 0.6357], ["O", 0.4013, 0.6338, 0.2809], ["Lu", 0.5255, 0.2184, 0.383], ["O", 0.72, 0.6271, 0.3212], ["O", 0.1007, 0.4467, 0.504], ["O", 0.3421, 0.983, 0.5205], ["O", 0.3316, 0.9991, 0.7468], ["Lu", 0.2597, 0.0802, 0.9002], ["O", 0.8961, 0.57, 0.5869], ["O", 0.8711, 0.2713, 0.9873], ["Lu", 0.3558, 0.3747, 0.8619], ["O", 0.8629, 0.5992, 0.1164], ["Lu", 0.202, 0.0662, 0.4369], ["O", 0.4136, 0.9813, 0.9774], ["O", 0.541, 0.0202, 0.3361], ["O", 0.1729, 0.1919, 0.5954], ["O", 0.9369, 0.195, 0.5186], ["O", 0.6966, 0.4264, 0.0352], ["Lu", 0.7195, 0.154, 0.6258], ["Lu", 0.067, 0.6408, 0.499], ["Lu", 0.5492, 0.0654, 0.8628], ["Lu", 0.7324, 0.677, 0.5077], ["O", 0.9976, 0.8144, 0.1201], ["Hf", 0.2695, 0.3609, 0.5038], ["O", 0.7338, 0.3492, 0.6349], ["O", 0.4121, 0.3953, 0.062], ["O", 0.9657, 0.0523, 0.0356], ["O", 0.332, 0.5894, 0.682], ["Lu", 0.4712, 0.0267, 0.1548], ["Lu", 0.7527, 0.4682, 0.2258], ["O", 0.5188, 0.4645, 0.8156], ["Lu", 0.413, 0.634, 0.5015], ["O", 0.2149, 0.2412, 0.9884], ["O", 0.6191, 0.3433, 0.2702]]}, "structure_after_r2scan": {"lattice_angstrom": [[11.037, -0.11, 0.084], [-0.11, 11.651, 0.087], [0.084, 0.087, 11.26]], "sites_fractional": [["O", 0.2043, 0.8249, 0.8558], ["O", 0.7118, 0.8404, 0.2239], ["O", 0.7976, 0.1029, 0.2021], ["O", 0.8258, 0.7824, 0.6409], ["O", 0.4242, 0.8327, 0.1688], ["O", 0.4221, 0.448, 0.4827], ["Lu", 0.5024, 0.6493, 0.7613], ["Lu", 0.2149, 0.6404, 0.8125], ["Lu", 0.2459, 0.7601, 0.2786], ["O", 0.0812, 0.4084, 0.1268], ["Lu", 0.3669, 0.1571, 0.6453], ["O", 0.2002, 0.9402, 0.2989], ["O", 0.8122, 0.5363, 0.8229], ["Lu", 0.914, 0.3859, 0.5794], ["Lu", 0.0639, 0.4474, 0.3083], ["O", 0.3955, 0.6945, 0.9191], ["Lu", 0.5251, 0.9126, 0.5327], ["Lu", 0.073, 0.5799, 0.0565], ["O", 0.5772, 0.6272, 0.1046], ["O", 0.9225, 0.9967, 0.3638], ["Hf", 0.7263, 0.9869, 0.3201], ["Lu", 0.8883, 0.1971, 0.344], ["Lu", 0.2679, 0.294, 0.1698], ["O", 0.0333, 0.6125, 0.8804], ["O", 0.8964, 0.8054, 0.8534], ["O", 0.0875, 0.9698, 0.563], ["Lu", 0.3863, 0.5764, 0.0791], ["O", 0.2384, 0.3876, 0.3234], ["O", 0.074, 0.1825, 0.2377], ["O", 0.0919, 0.0537, 0.8157], ["Hf", 0.5597, 0.7271, 0.2478], ["O", 0.5416, 0.2121, 0.5789], ["O", 0.2395, 0.5119, 0.9487], ["O", 0.8816, 0.3846, 0.3433], ["Lu", 0.031, 0.2422, 0.0501], ["O", 0.5905, 0.5878, 0.5972], ["Hf", 0.3185, 0.8303, 1.0], ["O", 0.0872, 0.7142, 0.6701], ["O", 0.4119, 0.1861, 0.2076], ["Hf", 0.9211, 0.6613, 0.7494], ["O", 0.7102, 0.9625, 0.9219], ["O", 0.3375, 0.3392, 0.6747], ["O", 0.955, 0.2872, 0.7429], ["Lu", 0.2504, 0.8742, 0.6544], ["Lu", 0.049, 0.9914, 0.1954], ["Lu", 0.7248, 0.6048, 0.9756], ["Hf", 0.02, 0.1365, 0.6778], ["O", 0.7154, 0.1402, 0.4257], ["O", 0.2411, 0.7271, 0.4654], ["O", 0.7289, 0.9009, 0.4783], ["Lu", 0.0328, 0.9046, 0.9371], ["O", 0.8671, 0.0171, 0.6704], ["Lu", 0.784, 0.1042, 0.0116], ["Lu", 0.784, 0.3513, 0.8454], ["O", 0.5903, 0.1232, 0.0511], ["O", 0.3405, 0.2124, 0.4441], ["O", 0.0691, 0.6274, 0.2852], ["O", 0.9302, 0.7616, 0.4281], ["O", 0.6969, 0.1862, 0.8242], ["O", 0.6571, 0.7332, 0.8358], ["O", 0.4296, 0.7889, 0.6407], ["O", 0.6162, 0.9829, 0.6903], ["Lu", 0.5611, 0.2993, 0.0905], ["Hf", 0.7428, 0.8767, 0.7797], ["O", 0.1946, 0.9576, 0.0485], ["O", 0.5488, 0.7563, 0.4269], ["O", 0.415, 0.1994, 0.848], ["Lu", 0.8852, 0.7298, 0.2397], ["O", 0.2271, 0.698, 0.0961], ["Hf", 0.9141, 0.9092, 0.5254], ["Lu", 0.5395, 0.4054, 0.6357], ["O", 0.3983, 0.6341, 0.2793], ["Lu", 0.5308, 0.2048, 0.3796], ["O", 0.7192, 0.6205, 0.3192], ["O", 0.1004, 0.4529, 0.506], ["O", 0.3488, 0.9913, 0.523], ["O", 0.3411, 0.0074, 0.7522], ["Lu", 0.2606, 0.0816, 0.9081], ["O", 0.8939, 0.5732, 0.5838], ["O", 0.8601, 0.2737, 0.9959], ["Lu", 0.3446, 0.3728, 0.8664], ["O", 0.868, 0.5927, 0.1113], ["Lu", 0.2068, 0.0665, 0.4336], ["O", 0.4187, 0.9747, 0.9756], ["O", 0.5445, 0.014, 0.3315], ["O", 0.1695, 0.1933, 0.5896], ["O", 0.9233, 0.2048, 0.5286], ["O", 0.6901, 0.4289, 0.0313], ["Lu", 0.7245, 0.1584, 0.6243], ["Lu", 0.0673, 0.6449, 0.4978], ["Lu", 0.5476, 0.065, 0.8581], ["Lu", 0.7318, 0.6805, 0.5032], ["O", 0.9881, 0.8316, 0.1211], ["Hf", 0.2676, 0.3611, 0.5036], ["O", 0.7328, 0.351, 0.6416], ["O", 0.4019, 0.3936, 0.0701], ["O", 0.9746, 0.0601, 0.0289], ["O", 0.3306, 0.5821, 0.6794], ["Lu", 0.4642, 0.0217, 0.1562], ["Lu", 0.7497, 0.4651, 0.2236], ["O", 0.5148, 0.4637, 0.8171], ["Lu", 0.4076, 0.6345, 0.5005], ["O", 0.2129, 0.2434, 0.9858], ["O", 0.6192, 0.3317, 0.2632]]}, "run_times": ["r²SCAN and HSE06 on the channel in our DFT code, 2 runs (3 to 12 atoms): 22 to 28 s each on 16 vCPUs (AMD EPYC, Intel Xeon).", "melt, quench and vibrations of the glass with PET-MAD, 6 runs (104 atoms): 2,492 to 2,646 s each on 4 vCPUs (AMD EPYC).", "r²SCAN relaxation of the glass in our DFT code, 6 runs (104 atoms): 141 to 782 s each on 16 vCPUs (AMD EPYC, Intel Xeon).", "levels of the glass in our DFT code, once with HSE06 and twice with dielectric-dependent PBE0, 6 runs (104 atoms): 577 to 1,160 s each on 16 vCPUs (AMD EPYC, Intel Xeon).", "melt and quench of the film with PET-MAD, 16 runs (116 atoms): 1,221 to 2,185 s each on 4 vCPUs (AMD EPYC, Intel Xeon).", "relaxation of the sheet on the film with PET-MAD and D3, 16 runs (152 atoms): 418 to 865 s each on 4 vCPUs (AMD EPYC).", "r²SCAN+rVV10 relaxation of the stack in our DFT code, 15 runs (152 atoms): 86 to 176 s each on 16 vCPUs (AMD EPYC).", "r²SCAN+rVV10 relaxation of the stack in our DFT code, with no result as it stopped with an error, 2 runs: 186 to 272 s each on 16 vCPUs (AMD EPYC)."]}